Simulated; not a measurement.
{"formula": "Sr4NTe2", "space_group": "I4/mmm", "property": "electric field gradients and quadrupole couplings", "method": {"name": "r²SCAN+rVV10", "program": "dft", "known_error": "In our tests on 74 crystals, 83 quadrupole couplings of various elements lay typically 10% from the measured ones, and within 25% four times in five, though small ones can be far off."}, "notes": ["The gradients are for atoms at rest. Vzz is the tensor's principal value of largest size. A coupling is the size of eQVzz/h, for the isotope's tabulated quadrupole moment Q (Stone, IAEA, INDC(NDS)-0833, 2021). A site's number counts its element's sites in the structure's order.", "Spin–orbit coupling is left out, which can move the gradients at and beside Te. In our tests it moved some heavy elements' by next to nothing, and Bi's in Bi₂Se₃ by over half."], "caution": "Some of these results are doubtful; see the notes after them.", "structure": {"cell": {"a": 5.111, "c": 16.525}, "sites": [["Sr", "4c", 0, 0.5, 0], ["Sr", "4e", 0, 0, 0.1582], ["N", "2a", 0, 0, 0], ["Te", "4e", 0, 0, 0.3598]], "relaxed_in": "r²SCAN+rVV10", "starting_structure": "a calculated one from the Alexandria database"}, "values": {"sites": {"Sr1": {"Vzz_1e21_V_per_m2": -21.2, "asymmetry": 0.02, "isotope": "87Sr", "quadrupole_coupling_size_MHz": 156, "highest_NQR_line_MHz": 26.0}, "Sr2": {"Vzz_1e21_V_per_m2": -10.6, "asymmetry": 0.0, "isotope": "87Sr", "quadrupole_coupling_size_MHz": 78.3, "highest_NQR_line_MHz": 13.0}, "N": {"Vzz_1e21_V_per_m2": 1.41, "asymmetry": 0.0, "Vzz_axis": "along c (towards a neighbouring Sr)", "isotope": "14N", "quadrupole_coupling_size_MHz": 0.695, "highest_NQR_line_MHz": 0.521}, "Te": {"Vzz_1e21_V_per_m2": -6.75, "asymmetry": 0.0}}}, "ground_state": {"method": "r²SCAN+rVV10", "program": "dft", "energy_above_hull_meV_per_atom": 102, "magnetic_order": "none"}, "notes_on_the_results": {"notes": ["By Löwdin's projections, N's p orbital along the axis of Vzz holds 1.38 electrons, and the two across it 1.43 each on average. These counts move charge from anions to cations, so they compare only between sites with like neighbours, and to about 0.03 electron. In our tests an imbalance of under 0.2 electron followed the gradient poorly.", "At Sr1, Sr2 and Te, a coarser mesh of k-points may change the gradient by up to a quarter, or by 0.04 × 10²¹ V/m² where it is small."]}, "run_times": {"this_property": ["r²SCAN+rVV10 single point with electric field gradients, 2 runs (7 atoms): 13 s (972 k-points) and 22 s (1,944 k-points) on 16 vCPUs (Intel Xeon).", "r²SCAN+rVV10 single point (7 atoms, 392 k-points): 38 s on 4 vCPUs (Intel Xeon).", "Together these used 12 vCPU-minutes."]}}